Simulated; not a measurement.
{"formula": "LiZrRuSb", "space_group": "F-43m", "property": "refractive index and optical absorption", "method": {"name": "r²SCAN by independent particles, moved to HSE06's gap, without excitons, local fields, phonons or spin–orbit coupling", "program": "dft", "known_error": "In our tests on 54 crystals with direct gaps over 1.2 eV, it missed the refractive index measured below the gap by 3% on average, while Abbe numbers were about a quarter too high, and absorption near the edge was often only half the measured."}, "notes": ["If p, d or f levels of Sb form a band edge, spin–orbit coupling mixes them, which can brighten a weak or forbidden transition, though not one that parity forbids.", "The onsets share the error of HSE06's gap. In our tests on 13 compounds of Ru, Rh or Os without moments, to which it gave under 2.3 eV, HSE06's gap was always wider than the measured one, by 0.35 eV on average.", "The remaining notes are on the crystal's structure and ground state.", "The gap in r²SCAN is typically 20 to 30% too narrow, by our tests."], "caution": "Some of these results are doubtful; see the notes after them.", "structure": {"cell": {"a": 6.421}, "sites": [["Li", "4a", 0, 0, 0], ["Zr", "4c", 0.25, 0.25, 0.25], ["Ru", "4b", 0.5, 0.5, 0.5], ["Sb", "4d", 0.75, 0.75, 0.75]], "relaxed_in": "r²SCAN", "starting_structure": "a calculated one from the Open Quantum Materials Database"}, "values": {"refractive_index_at_long_wavelengths": 4.0, "electronic_permittivity": 16.0, "refractive_index_at_589_nm": 4.93, "abbe_number": null, "onset_of_direct_absorption_at_1_per_μm_eV": 2.46, "onset_above_band_gap_eV": 0.56, "onset_of_direct_absorption_at_10_per_μm_eV": 2.5, "direct_absorption_at_589_nm_per_μm": 0, "efficiency_of_an_ideal_solar_cell_0.5_μm_thick_by_direct_absorption_percent": 9.8}, "ground_state": {"method": "r²SCAN", "program": "dft", "energy_above_hull_meV_per_atom": 28, "magnetic_order": "none"}, "notes_on_the_results": {"notes": ["Every transition is moved up by 0.30 eV, which makes the least direct gap 2.40 eV, as in HSE06. The band gap in HSE06 is 1.90 eV, and without phonons nothing is absorbed between the two.", "The transition across r²SCAN's least direct gap, at L, is weak: its Kane energy 2|p|²/m is 0.07 eV, as a mean over polarisations. That is summed over the 2 transitions within about 0.03 eV of the lowest. The first transition at that point whose mean Kane energy is 1 eV or more lies 0.49 eV higher.", "Up to 9 eV, the mean ε₂, smoothed by 0.1 eV, has peaks of 42 at 3.2 eV, 26 at 4.1 eV, 14 at 6.6 eV and 7.5 at 8.0 eV.", "The index rises by 2.1471 from 656 to 486 nm, for an Abbe number of 1.8, which doesn't count, since the crystal absorbs at or near those wavelengths.", "Sunlight (AM1.5G) offers 16.9 mA/cm² above the band gap of 1.90 eV, of which a film 500 nm thick on a mirror, with no reflection at its front, absorbs 6.8 by direct transitions. With only the radiative loss of a perfect absorber with that gap, a film's efficiency would be 9.8%. With so indirect a gap a real film also absorbs with a phonon's help, as silicon does, and could be far more efficient."]}, "run_times": {"this_property": ["HSE06 single point with band energies (4 atoms, 6×6×6 k-mesh, bands at 3 k-points): 15 s on 16 vCPUs (Intel Xeon).", "r²SCAN single point with independent-particle optics (4 atoms, 6×6×6 k-mesh, 48 bands, k·p interpolation between the k-points): 23 s on 4 vCPUs (Intel Xeon).", "r²SCAN single point with independent-particle optics (4 atoms, 6×6×6 k-mesh, 1 k-point for the optics, 17 empty bands): 9 s on 4 vCPUs (Intel Xeon).", "Together these used 6.1 vCPU-minutes."]}}